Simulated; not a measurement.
{"formula": "C20H18F4N2NiO6", "space_group": "P-1", "property": "infrared spectrum", "method": {"name": "r²SCAN+rVV10, from the harmonic vibrations at Γ and the Born charges, with those charges from Berry phases, and with the electronic permittivity in HSE06", "program": "dft", "known_error": "In our tests of r²SCAN on 200 measured infrared and Raman lines of 41 crystals, half of the frequencies were within 1.6% and nine in ten within 7%, soft ones worst, but no intensity was compared with a measurement; none of those tests was on a magnet."}, "notes": ["In our tests HSE06's electronic permittivity was 5% below the measured one in MnO, and 7 to 25% below PBEsol+U's in four oxides.", "By symmetry, the optical modes are 75Ag, seen in Raman spectra alone; and 75Au, seen in infrared spectra alone.", "Only a few kinds of bond are examined in naming a mode's motion, so it may also stretch others.", "The lines are at their harmonic, transverse frequencies. Stability away from Γ wasn't calculated. Intensities are areas, averaged over directions and for a mole of the formula as it's written. A relative one has the largest as 100, and is null where symmetry forbids the line. Only the main shares of the kinetic energy are given.", "Harmonic stretches of bonds to H lie several per cent above the real ones.", "The remaining notes are on the crystal's structure and ground state.", "Without a U, the gap in r²SCAN+rVV10 of a compound with moments on an open d shell can be several times too narrow.", "r²SCAN+rVV10 can choose the wrong magnetic order, or give one to a crystal that really has none."], "caution": "Some of these results are doubtful; see the notes after them.", "structure": {"cell": {"a": 7.04, "b": 9.173, "c": 9.312, "alpha": 103.7, "beta": 100.35, "gamma": 115.22}, "sites": [["N", "2i", 0.1207, 0.1978, 0.9066], ["H", "2i", 0.0848, 0.3703, 0.0708], ["H", "2i", 0.1701, 0.0467, 0.7318], ["H", "2i", 0.2577, 0.6127, 0.9802], ["H", "2i", 0.3422, 0.167, 0.2233], ["H", "2i", 0.3481, 0.8718, 0.0381], ["H", "2i", 0.3403, 0.9183, 0.2337], ["H", "2i", 0.3356, 0.273, 0.6198], ["H", "2i", 0.3883, 0.565, 0.7477], ["H", "2i", 0.4146, 0.9584, 0.8088], ["Ni", "1a", 0, 0, 0], ["C", "2i", 0.056, 0.3892, 0.4054], ["C", "2i", 0.0911, 0.6699, 0.5141], ["C", "2i", 0.1201, 0.2723, 0.3062], ["C", "2i", 0.1449, 0.5613, 0.4209], ["C", "2i", 0.1443, 0.3539, 0.9723], ["C", "2i", 0.1909, 0.1734, 0.7827], ["C", "2i", 0.2395, 0.4889, 0.9197], ["C", "2i", 0.2852, 0.3006, 0.7215], ["C", "2i", 0.3121, 0.4625, 0.7919], ["C", "2i", 0.4048, 0.9737, 0.1496], ["O", "2i", 0.0271, 0.8344, 0.8222], ["O", "2i", 0.3083, 0.2919, 0.3586], ["O", "2i", 0.3274, 0.0887, 0.122], ["F", "2i", 0.1771, 0.8338, 0.5202], ["F", "2i", 0.2789, 0.6238, 0.3396]], "relaxed_in": "r²SCAN+rVV10", "starting_structure": "a measured one from the Crystallography Open Database"}, "values": {"infrared_active_lines": 75, "strongest_line_cm-1": 3056, "its_intensity_km_per_mol": 4310, "total_intensity_km_per_mol": 13933, "highest_polar_longitudinal_frequency_cm-1": 3237, "lines": [{"frequency_cm-1": 37, "symmetry": "Ag", "relative_intensity": null, "raman_active": true, "kinetic_energy": "C 66%, F 17%"}, {"frequency_cm-1": 42, "symmetry": "Au", "relative_intensity": 0, "raman_active": false, "kinetic_energy": "C 72%, H 15%", "motion": "turns C₅H₅N groups"}, {"frequency_cm-1": 49, "symmetry": "Ag", "relative_intensity": null, "raman_active": true, "kinetic_energy": "F 51%, C 36%"}, {"frequency_cm-1": 52, "symmetry": "Au", "relative_intensity": 0, "raman_active": false, "kinetic_energy": "C 53%, O 21%"}, {"frequency_cm-1": 63, "symmetry": "Ag", "relative_intensity": null, "raman_active": true, "kinetic_energy": "O 44%, F 33%, C 20%", "motion": "turns C₈O₄F₄ groups"}, {"frequency_cm-1": 79, "symmetry": "Au", "relative_intensity": 0, "raman_active": false, "kinetic_energy": "C 42%, O 22%"}, {"frequency_cm-1": 91, "symmetry": "Au", "relative_intensity": 0, "raman_active": false, "kinetic_energy": "C 51%, F 23%"}, {"frequency_cm-1": 94, "symmetry": "Ag", "relative_intensity": null, "raman_active": true, "kinetic_energy": "C 40%, O 25%, F 17%"}, {"frequency_cm-1": 102, "symmetry": "Au", "relative_intensity": 0, "raman_active": false, "kinetic_energy": "C 53%, H 18%"}, {"frequency_cm-1": 103, "symmetry": "Ag", "relative_intensity": null, "raman_active": true, "kinetic_energy": "C 43%, O 26%, F 21%"}, {"frequency_cm-1": 113, "symmetry": "Au", "relative_intensity": 0, "raman_active": false, "kinetic_energy": "O 44%, C 38%"}, {"frequency_cm-1": 118, "symmetry": "Ag", "relative_intensity": null, "raman_active": true, "kinetic_energy": "C 63%, H 16%", "motion": "turns C₅H₅N groups"}, {"frequency_cm-1": 127, "symmetry": "Au", "relative_intensity": 0, "raman_active": false, "kinetic_energy": "C 56%, O 22%"}, {"frequency_cm-1": 131, "symmetry": "Ag", "relative_intensity": null, "raman_active": true, "kinetic_energy": "O 40%, F 37%, C 19%", "motion": "bends C₈O₄F₄ groups"}, {"frequency_cm-1": 132, "symmetry": "Ag", "relative_intensity": null, "raman_active": true, "kinetic_energy": "C 74%", "motion": "shifts C₅H₅N groups"}, {"frequency_cm-1": 140, "symmetry": "Au", "relative_intensity": 0, "raman_active": false, "kinetic_energy": "F 50%, C 30%", "motion": "bends C₈O₄F₄ groups"}, {"frequency_cm-1": 144, "symmetry": "Ag", "relative_intensity": null, "raman_active": true, "kinetic_energy": "C 57%, H 19%"}, {"frequency_cm-1": 151, "symmetry": "Au", "relative_intensity": 0, "raman_active": false, "kinetic_energy": "F 35%, C 34%"}, {"frequency_cm-1": 160, "symmetry": "Au", "relative_intensity": 0, "raman_active": false, "kinetic_energy": "C 33%, F 28%"}, {"frequency_cm-1": 160, "symmetry": "Ag", "relative_intensity": null, "raman_active": true, "kinetic_energy": "C 71%", "motion": "shifts C₅H₅N groups"}, {"frequency_cm-1": 166, "symmetry": "Au", "relative_intensity": 0, "raman_active": false, "kinetic_energy": "C 33%, O 30%, F 20%", "motion": "bends C₈O₄F₄ groups"}, {"frequency_cm-1": 169, "symmetry": "Ag", "relative_intensity": null, "raman_active": true, "kinetic_energy": "C 53%, N 23%, H 15%", "motion": "turns C₅H₅N groups"}, {"frequency_cm-1": 176, "symmetry": "Ag", "relative_intensity": null, "raman_active": true, "kinetic_energy": "C 47%, H 23%"}, {"frequency_cm-1": 185, "symmetry": "Ag", "relative_intensity": null, "raman_active": true, "kinetic_energy": "O 39%, C 27%, F 15%"}, {"frequency_cm-1": 188, "symmetry": "Ag", "relative_intensity": null, "raman_active": true, "kinetic_energy": "H 41%, C 33%, O 19%"}, {"frequency_cm-1": 192, "symmetry": "Au", "relative_intensity": 0, "raman_active": false, "kinetic_energy": "O 32%, C 29%, H 22%"}, {"frequency_cm-1": 199, "symmetry": "Ag", "relative_intensity": null, "raman_active": true, "kinetic_energy": "H 52%, O 23%, C 17%"}, {"frequency_cm-1": 215, "symmetry": "Au", "relative_intensity": 0, "raman_active": false, "kinetic_energy": "C 30%, H 21%, O 20%"}, {"frequency_cm-1": 220, "symmetry": "Au", "relative_intensity": 0, "raman_active": false, "kinetic_energy": "C 27%, F 26%, H 21%"}, {"frequency_cm-1": 223, "symmetry": "Au", "relative_intensity": 0, "raman_active": false, "kinetic_energy": "H 48%, C 23%, O 15%"}, {"frequency_cm-1": 225, "symmetry": "Ag", "relative_intensity": null, "raman_active": true, "kinetic_energy": "O 48%, C 21%, H 16%"}, {"frequency_cm-1": 236, "symmetry": "Au", "relative_intensity": 0, "raman_active": false, "kinetic_energy": "Ni 48%, C 21%"}, {"frequency_cm-1": 240, "symmetry": "Au", "relative_intensity": 1, "raman_active": false, "kinetic_energy": "Ni 31%, O 25%, C 24%"}, {"frequency_cm-1": 243, "symmetry": "Ag", "relative_intensity": null, "raman_active": true, "kinetic_energy": "O 79%", "motion": "bends C₈O₄F₄ groups"}, {"frequency_cm-1": 270, "symmetry": "Au", "relative_intensity": 2, "raman_active": false, "kinetic_energy": "O 64%, C 15%", "motion": "bends C₈O₄F₄ groups"}, {"frequency_cm-1": 279, "symmetry": "Au", "relative_intensity": 0, "raman_active": false, "kinetic_energy": "Ni 35%, O 32%, C 22%"}, {"frequency_cm-1": 285, "symmetry": "Ag", "relative_intensity": null, "raman_active": true, "kinetic_energy": "O 58%, F 20%, C 17%"}, {"frequency_cm-1": 288, "symmetry": "Ag", "relative_intensity": null, "raman_active": true, "kinetic_energy": "F 77%", "motion": "bends C₈O₄F₄ groups"}, {"frequency_cm-1": 306, "symmetry": "Au", "relative_intensity": 0, "raman_active": false, "kinetic_energy": "F 93%", "motion": "bends C₈O₄F₄ groups"}, {"frequency_cm-1": 328, "symmetry": "Au", "relative_intensity": 2, "raman_active": false, "kinetic_energy": "F 40%, O 30%, C 16%", "motion": "bends C₈O₄F₄ groups"}, {"frequency_cm-1": 347, "symmetry": "Ag", "relative_intensity": null, "raman_active": true, "kinetic_energy": "O 68%, C 22%"}, {"frequency_cm-1": 367, "symmetry": "Au", "relative_intensity": 2, "raman_active": false, "kinetic_energy": "O 54%, Ni 21%", "motion": "stretches Ni–O"}, {"frequency_cm-1": 377, "symmetry": "Ag", "relative_intensity": null, "raman_active": true, "kinetic_energy": "O 63%, C 24%", "motion": "bends C₈O₄F₄ groups"}, {"frequency_cm-1": 395, "symmetry": "Ag", "relative_intensity": null, "raman_active": true, "kinetic_energy": "C 67%, H 30%", "motion": "bends C₅H₅N groups"}, {"frequency_cm-1": 403, "symmetry": "Au", "relative_intensity": 0, "raman_active": false, "kinetic_energy": "C 69%, H 30%", "motion": "bends C₅H₅N groups"}, {"frequency_cm-1": 417, "symmetry": "Ag", "relative_intensity": null, "raman_active": true, "kinetic_energy": "C 84%, F 15%", "motion": "bends C₈O₄F₄ groups"}, {"frequency_cm-1": 429, "symmetry": "Au", "relative_intensity": 0, "raman_active": false, "kinetic_energy": "O 56%, C 36%", "motion": "bends C₈O₄F₄ groups"}, {"frequency_cm-1": 442, "symmetry": "Ag", "relative_intensity": null, "raman_active": true, "kinetic_energy": "C 43%, N 29%", "motion": "bends C₅H₅N groups"}, {"frequency_cm-1": 445, "symmetry": "Au", "relative_intensity": 0, "raman_active": false, "kinetic_energy": "C 42%, N 38%, H 18%", "motion": "bends C₅H₅N groups"}, {"frequency_cm-1": 448, "symmetry": "Ag", "relative_intensity": null, "raman_active": true, "kinetic_energy": "F 53%, C 36%", "motion": "bends C₈O₄F₄ groups"}, {"frequency_cm-1": 488, "symmetry": "Au", "relative_intensity": 2, "raman_active": false, "kinetic_energy": "F 39%, O 38%, C 22%", "motion": "bends C₈O₄F₄ groups"}, {"frequency_cm-1": 516, "symmetry": "Ag", "relative_intensity": null, "raman_active": true, "kinetic_energy": "F 68%, C 25%"}, {"frequency_cm-1": 543, "symmetry": "Ag", "relative_intensity": null, "raman_active": true, "kinetic_energy": "C 58%, O 38%", "motion": "bends C₈O₄F₄ groups"}, {"frequency_cm-1": 638, "symmetry": "Ag", "relative_intensity": null, "raman_active": true, "kinetic_energy": "C 65%, N 27%", "motion": "bends C₅H₅N groups"}, {"frequency_cm-1": 639, "symmetry": "Au", "relative_intensity": 0, "raman_active": false, "kinetic_energy": "C 65%, N 27%", "motion": "bends C₅H₅N groups"}, {"frequency_cm-1": 643, "symmetry": "Ag", "relative_intensity": null, "raman_active": true, "kinetic_energy": "C 79%", "motion": "bends C₈O₄F₄ groups"}, {"frequency_cm-1": 657, "symmetry": "Au", "relative_intensity": 0, "raman_active": false, "kinetic_energy": "C 95%", "motion": "bends C₈O₄F₄ groups"}, {"frequency_cm-1": 666, "symmetry": "Ag", "relative_intensity": null, "raman_active": true, "kinetic_energy": "C 87%", "motion": "bends C₅H₅N groups"}, {"frequency_cm-1": 668, "symmetry": "Au", "relative_intensity": 0, "raman_active": false, "kinetic_energy": "C 87%", "motion": "bends C₅H₅N groups"}, {"frequency_cm-1": 692, "symmetry": "Au", "relative_intensity": 0, "raman_active": false, "kinetic_energy": "C 79%, O 16%", "motion": "bends C₈O₄F₄ groups"}, {"frequency_cm-1": 718, "symmetry": "Au", "relative_intensity": 6, "raman_active": false, "kinetic_energy": "H 62%, C 31%", "motion": "bends C₅H₅N groups"}, {"frequency_cm-1": 728, "symmetry": "Ag", "relative_intensity": null, "raman_active": true, "kinetic_energy": "H 50%, C 39%", "motion": "bends C₅H₅N groups"}, {"frequency_cm-1": 736, "symmetry": "Au", "relative_intensity": 11, "raman_active": false, "kinetic_energy": "C 38%, O 36%, F 24%", "motion": "bends C₈O₄F₄ groups"}, {"frequency_cm-1": 754, "symmetry": "Au", "relative_intensity": 2, "raman_active": false, "kinetic_energy": "C 81%", "motion": "bends C₈O₄F₄ groups"}, {"frequency_cm-1": 760, "symmetry": "Ag", "relative_intensity": null, "raman_active": true, "kinetic_energy": "O 54%, C 37%", "motion": "bends C₈O₄F₄ groups"}, {"frequency_cm-1": 770, "symmetry": "Ag", "relative_intensity": null, "raman_active": true, "kinetic_energy": "C 93%", "motion": "bends C₈O₄F₄ groups"}, {"frequency_cm-1": 781, "symmetry": "Au", "relative_intensity": 2, "raman_active": false, "kinetic_energy": "H 43%, C 39%, N 18%", "motion": "bends C₅H₅N groups"}, {"frequency_cm-1": 784, "symmetry": "Ag", "relative_intensity": null, "raman_active": true, "kinetic_energy": "H 58%, C 29%", "motion": "bends C₅H₅N groups"}, {"frequency_cm-1": 864, "symmetry": "Ag", "relative_intensity": null, "raman_active": true, "kinetic_energy": "C 90%", "motion": "bends C₈O₄F₄ groups"}, {"frequency_cm-1": 892, "symmetry": "Au", "relative_intensity": 1, "raman_active": false, "kinetic_energy": "C 45%, O 29%", "motion": "stretches C–C"}, {"frequency_cm-1": 907, "symmetry": "Au", "relative_intensity": 0, "raman_active": false, "kinetic_energy": "H 78%, C 21%", "motion": "bends C₅H₅N groups"}, {"frequency_cm-1": 913, "symmetry": "Ag", "relative_intensity": null, "raman_active": true, "kinetic_energy": "H 80%, C 20%", "motion": "bends C₅H₅N groups"}, {"frequency_cm-1": 958, "symmetry": "Ag", "relative_intensity": null, "raman_active": true, "kinetic_energy": "H 82%", "motion": "bends CH₄O groups"}, {"frequency_cm-1": 967, "symmetry": "Au", "relative_intensity": 8, "raman_active": false, "kinetic_energy": "H 75%", "motion": "bends CH₄O groups"}, {"frequency_cm-1": 979, "symmetry": "Ag", "relative_intensity": null, "raman_active": true, "kinetic_energy": "H 76%, C 23%", "motion": "bends C₅H₅N groups"}, {"frequency_cm-1": 985, "symmetry": "Au", "relative_intensity": 0, "raman_active": false, "kinetic_energy": "H 75%, C 23%", "motion": "bends C₅H₅N groups"}, {"frequency_cm-1": 991, "symmetry": "Au", "relative_intensity": 8, "raman_active": false, "kinetic_energy": "C 59%, F 37%"}, {"frequency_cm-1": 1009, "symmetry": "Ag", "relative_intensity": null, "raman_active": true, "kinetic_energy": "H 67%, C 32%", "motion": "bends C₅H₅N groups"}, {"frequency_cm-1": 1017, "symmetry": "Au", "relative_intensity": 0, "raman_active": false, "kinetic_energy": "H 65%, C 33%", "motion": "bends C₅H₅N groups"}, {"frequency_cm-1": 1027, "symmetry": "Ag", "relative_intensity": null, "raman_active": true, "kinetic_energy": "C 60%, O 18%", "motion": "stretches C–C"}, {"frequency_cm-1": 1031, "symmetry": "Ag", "relative_intensity": null, "raman_active": true, "kinetic_energy": "C 56%, N 16%", "motion": "stretches C–C"}, {"frequency_cm-1": 1031, "symmetry": "Au", "relative_intensity": 1, "raman_active": false, "kinetic_energy": "C 54%, N 32%"}, {"frequency_cm-1": 1040, "symmetry": "Au", "relative_intensity": 4, "raman_active": false, "kinetic_energy": "C 43%, O 31%, H 26%", "motion": "stretches C–O"}, {"frequency_cm-1": 1041, "symmetry": "Ag", "relative_intensity": null, "raman_active": true, "kinetic_energy": "C 47%, O 36%", "motion": "stretches C–O"}, {"frequency_cm-1": 1045, "symmetry": "Ag", "relative_intensity": null, "raman_active": true, "kinetic_energy": "H 73%, C 25%", "motion": "bends C₅H₅N groups"}, {"frequency_cm-1": 1047, "symmetry": "Au", "relative_intensity": 2, "raman_active": false, "kinetic_energy": "H 63%, C 28%", "motion": "bends C₅H₅N groups"}, {"frequency_cm-1": 1061, "symmetry": "Au", "relative_intensity": 0, "raman_active": false, "kinetic_energy": "C 75%", "motion": "bends C₅H₅N groups"}, {"frequency_cm-1": 1061, "symmetry": "Ag", "relative_intensity": null, "raman_active": true, "kinetic_energy": "C 78%", "motion": "bends C₅H₅N groups"}, {"frequency_cm-1": 1087, "symmetry": "Au", "relative_intensity": 0, "raman_active": false, "kinetic_energy": "H 56%, C 38%", "motion": "bends C₅H₅N groups"}, {"frequency_cm-1": 1088, "symmetry": "Ag", "relative_intensity": null, "raman_active": true, "kinetic_energy": "H 55%, C 40%", "motion": "bends C₅H₅N groups"}, {"frequency_cm-1": 1091, "symmetry": "Ag", "relative_intensity": null, "raman_active": true, "kinetic_energy": "H 53%, C 42%", "motion": "bends C₅H₅N groups"}, {"frequency_cm-1": 1092, "symmetry": "Au", "relative_intensity": 0, "raman_active": false, "kinetic_energy": "H 53%, C 43%", "motion": "bends C₅H₅N groups"}, {"frequency_cm-1": 1126, "symmetry": "Ag", "relative_intensity": null, "raman_active": true, "kinetic_energy": "C 66%, F 32%", "motion": "stretches C–F"}, {"frequency_cm-1": 1159, "symmetry": "Ag", "relative_intensity": null, "raman_active": true, "kinetic_energy": "H 87%"}, {"frequency_cm-1": 1162, "symmetry": "Au", "relative_intensity": 2, "raman_active": false, "kinetic_energy": "H 88%", "motion": "bends C₅H₅N groups"}, {"frequency_cm-1": 1168, "symmetry": "Au", "relative_intensity": 2, "raman_active": false, "kinetic_energy": "H 85%", "motion": "bends CH₄O groups"}, {"frequency_cm-1": 1174, "symmetry": "Ag", "relative_intensity": null, "raman_active": true, "kinetic_energy": "H 85%"}, {"frequency_cm-1": 1183, "symmetry": "Au", "relative_intensity": 0, "raman_active": false, "kinetic_energy": "H 76%, C 19%", "motion": "bends CH₄O groups"}, {"frequency_cm-1": 1183, "symmetry": "Ag", "relative_intensity": null, "raman_active": true, "kinetic_energy": "H 77%, C 18%", "motion": "bends CH₄O groups"}, {"frequency_cm-1": 1232, "symmetry": "Au", "relative_intensity": 1, "raman_active": false, "kinetic_energy": "H 80%, C 20%", "motion": "bends C₅H₅N groups"}, {"frequency_cm-1": 1238, "symmetry": "Ag", "relative_intensity": null, "raman_active": true, "kinetic_energy": "H 79%, C 20%", "motion": "bends C₅H₅N groups"}, {"frequency_cm-1": 1257, "symmetry": "Au", "relative_intensity": 0, "raman_active": false, "kinetic_energy": "C 76%", "motion": "stretches C–F"}, {"frequency_cm-1": 1316, "symmetry": "Au", "relative_intensity": 0, "raman_active": false, "kinetic_energy": "C 63%, N 33%", "motion": "stretches C–N antisymmetrically"}, {"frequency_cm-1": 1317, "symmetry": "Ag", "relative_intensity": null, "raman_active": true, "kinetic_energy": "C 61%, N 34%", "motion": "stretches C–N antisymmetrically"}, {"frequency_cm-1": 1368, "symmetry": "Au", "relative_intensity": 0, "raman_active": false, "kinetic_energy": "C 99%", "motion": "stretches C–C antisymmetrically"}, {"frequency_cm-1": 1369, "symmetry": "Au", "relative_intensity": 19, "raman_active": false, "kinetic_energy": "H 50%, C 36%", "motion": "bends C₅H₅N groups"}, {"frequency_cm-1": 1371, "symmetry": "Ag", "relative_intensity": null, "raman_active": true, "kinetic_energy": "H 80%, C 17%", "motion": "bends C₅H₅N groups"}, {"frequency_cm-1": 1380, "symmetry": "Ag", "relative_intensity": null, "raman_active": true, "kinetic_energy": "C 75%, O 16%"}, {"frequency_cm-1": 1382, "symmetry": "Au", "relative_intensity": 33, "raman_active": false, "kinetic_energy": "C 43%, H 35%, O 21%"}, {"frequency_cm-1": 1404, "symmetry": "Ag", "relative_intensity": null, "raman_active": true, "kinetic_energy": "C 67%, O 23%"}, {"frequency_cm-1": 1454, "symmetry": "Ag", "relative_intensity": null, "raman_active": true, "kinetic_energy": "H 87%", "motion": "bends CH₄O groups"}, {"frequency_cm-1": 1454, "symmetry": "Au", "relative_intensity": 3, "raman_active": false, "kinetic_energy": "H 84%", "motion": "bends CH₄O groups"}, {"frequency_cm-1": 1462, "symmetry": "Au", "relative_intensity": 6, "raman_active": false, "kinetic_energy": "H 73%, C 23%", "motion": "bends CH₄O groups"}, {"frequency_cm-1": 1463, "symmetry": "Ag", "relative_intensity": null, "raman_active": true, "kinetic_energy": "H 87%", "motion": "bends CH₄O groups"}, {"frequency_cm-1": 1466, "symmetry": "Au", "relative_intensity": 0, "raman_active": false, "kinetic_energy": "C 85%", "motion": "stretches C–C"}, {"frequency_cm-1": 1469, "symmetry": "Ag", "relative_intensity": null, "raman_active": true, "kinetic_energy": "C 49%, H 42%"}, {"frequency_cm-1": 1470, "symmetry": "Au", "relative_intensity": 3, "raman_active": false, "kinetic_energy": "C 58%, H 33%", "motion": "stretches C–C"}, {"frequency_cm-1": 1477, "symmetry": "Au", "relative_intensity": 13, "raman_active": false, "kinetic_energy": "C 79%, H 15%"}, {"frequency_cm-1": 1488, "symmetry": "Au", "relative_intensity": 2, "raman_active": false, "kinetic_energy": "H 94%", "motion": "bends CH₄O groups"}, {"frequency_cm-1": 1498, "symmetry": "Ag", "relative_intensity": null, "raman_active": true, "kinetic_energy": "H 96%", "motion": "bends CH₄O groups"}, {"frequency_cm-1": 1502, "symmetry": "Ag", "relative_intensity": null, "raman_active": true, "kinetic_energy": "H 89%", "motion": "bends CH₄O groups"}, {"frequency_cm-1": 1510, "symmetry": "Ag", "relative_intensity": null, "raman_active": true, "kinetic_energy": "H 49%, C 46%"}, {"frequency_cm-1": 1511, "symmetry": "Au", "relative_intensity": 0, "raman_active": false, "kinetic_energy": "H 52%, C 43%"}, {"frequency_cm-1": 1512, "symmetry": "Au", "relative_intensity": 2, "raman_active": false, "kinetic_energy": "H 87%", "motion": "bends CH₄O groups"}, {"frequency_cm-1": 1599, "symmetry": "Au", "relative_intensity": 8, "raman_active": false, "kinetic_energy": "C 78%"}, {"frequency_cm-1": 1602, "symmetry": "Ag", "relative_intensity": null, "raman_active": true, "kinetic_energy": "C 79%", "motion": "stretches C–C"}, {"frequency_cm-1": 1604, "symmetry": "Ag", "relative_intensity": null, "raman_active": true, "kinetic_energy": "C 98%", "motion": "stretches C–C"}, {"frequency_cm-1": 1621, "symmetry": "Au", "relative_intensity": 33, "raman_active": false, "kinetic_energy": "C 69%, O 24%", "motion": "stretches C–O antisymmetrically"}, {"frequency_cm-1": 1635, "symmetry": "Ag", "relative_intensity": null, "raman_active": true, "kinetic_energy": "C 70%, O 25%", "motion": "stretches C–O antisymmetrically"}, {"frequency_cm-1": 1636, "symmetry": "Au", "relative_intensity": 2, "raman_active": false, "kinetic_energy": "C 84%", "motion": "stretches C–C"}, {"frequency_cm-1": 1637, "symmetry": "Ag", "relative_intensity": null, "raman_active": true, "kinetic_energy": "C 82%", "motion": "stretches C–C"}, {"frequency_cm-1": 1670, "symmetry": "Ag", "relative_intensity": null, "raman_active": true, "kinetic_energy": "C 99%", "motion": "stretches C–C antisymmetrically"}, {"frequency_cm-1": 3003, "symmetry": "Au", "relative_intensity": 23, "raman_active": false, "kinetic_energy": "H 97%", "motion": "stretches C–H symmetrically"}, {"frequency_cm-1": 3004, "symmetry": "Ag", "relative_intensity": null, "raman_active": true, "kinetic_energy": "H 97%", "motion": "stretches C–H symmetrically"}, {"frequency_cm-1": 3056, "symmetry": "Au", "relative_intensity": 100, "raman_active": false, "kinetic_energy": "H 93%", "motion": "stretches O–H"}, {"frequency_cm-1": 3070, "symmetry": "Ag", "relative_intensity": null, "raman_active": true, "kinetic_energy": "H 93%", "motion": "stretches O–H"}, {"frequency_cm-1": 3098, "symmetry": "Au", "relative_intensity": 1, "raman_active": false, "kinetic_energy": "H 91%", "motion": "stretches C–H antisymmetrically"}, {"frequency_cm-1": 3099, "symmetry": "Ag", "relative_intensity": null, "raman_active": true, "kinetic_energy": "H 91%", "motion": "stretches C–H antisymmetrically"}, {"frequency_cm-1": 3137, "symmetry": "Au", "relative_intensity": 0, "raman_active": false, "kinetic_energy": "H 91%", "motion": "stretches C–H antisymmetrically"}, {"frequency_cm-1": 3137, "symmetry": "Ag", "relative_intensity": null, "raman_active": true, "kinetic_energy": "H 91%", "motion": "stretches C–H antisymmetrically"}, {"frequency_cm-1": 3184, "symmetry": "Ag", "relative_intensity": null, "raman_active": true, "kinetic_energy": "H 92%", "motion": "stretches C–H"}, {"frequency_cm-1": 3185, "symmetry": "Au", "relative_intensity": 0, "raman_active": false, "kinetic_energy": "H 92%", "motion": "stretches C–H"}, {"frequency_cm-1": 3197, "symmetry": "Ag", "relative_intensity": null, "raman_active": true, "kinetic_energy": "H 92%", "motion": "stretches C–H"}, {"frequency_cm-1": 3198, "symmetry": "Au", "relative_intensity": 0, "raman_active": false, "kinetic_energy": "H 92%", "motion": "stretches C–H"}, {"frequency_cm-1": 3203, "symmetry": "Au", "relative_intensity": 0, "raman_active": false, "kinetic_energy": "H 91%", "motion": "stretches C–H"}, {"frequency_cm-1": 3203, "symmetry": "Ag", "relative_intensity": null, "raman_active": true, "kinetic_energy": "H 91%", "motion": "stretches C–H"}, {"frequency_cm-1": 3223, "symmetry": "Au", "relative_intensity": 0, "raman_active": false, "kinetic_energy": "H 92%", "motion": "stretches C–H"}, {"frequency_cm-1": 3225, "symmetry": "Ag", "relative_intensity": null, "raman_active": true, "kinetic_energy": "H 92%", "motion": "stretches C–H"}, {"frequency_cm-1": 3237, "symmetry": "Au", "relative_intensity": 0, "raman_active": false, "kinetic_energy": "H 92%", "motion": "stretches C–H"}, {"frequency_cm-1": 3237, "symmetry": "Ag", "relative_intensity": null, "raman_active": true, "kinetic_energy": "H 92%", "motion": "stretches C–H"}]}, "ground_state": {"method": "r²SCAN+rVV10", "program": "dft", "energy_above_hull_meV_per_atom": 294, "magnetic_order": "ferromagnetic", "kind_of_order_is_decided_in_this_method": false}, "notes_on_the_results": {"notes": ["The Born charges, as means over directions and each element's atoms, are −0.45 for N, 0.15 for H, 1.89 for Ni, 0.36 for C, −1.34 for O and −0.71 for F. A line's dipole needn't follow from the mean Born charges, since their principal values run from −0.20 to 1.65 for H, from −0.48 to 3.02 for C, from −2.67 to −0.57 for O and from −1.75 to −0.15 for F.", "The lowest vibration at Γ, at 37 cm⁻¹, is too near zero to tell whether the crystal would distort.", "The remaining notes are on the crystal's structure and ground state.", "The crystal's relaxation moved far from the starting structure.", "Its volume ends 7% smaller and its cell's a ends 11% shorter than in the measured structure from which it began. The calculation leaves out thermal and zero-point expansion.", "The magnetic order is undecided, since the lowest states are too close to rank with confidence. The spins lie 7.0 Å or more apart and hardly couple, so they would be paramagnetic at all but the lowest temperatures."]}, "run_times": {"this_property": ["r²SCAN+rVV10 finite-difference Γ-point phonons with their ground state (51 atoms, 24 k-points, spin-polarised): 61 min on 16 vCPUs (Intel Xeon).", "r²SCAN+rVV10 single point with Berry-phase polarisation, 154 runs (51 atoms, 36 k-points, spin-polarised): 19 s to 3.0 min each on 16 vCPUs, summing to 2.2 h.", "HSE06 single point (51 atoms, 8 k-points, spin-polarised): 55 s on 16 vCPUs (Intel Xeon).", "HSE06 DFPT permittivity and Born charges with their ground state (51 atoms, 8 k-points, further k-points of its own for the field's response, spin-polarised): 8.5 min on 32 vCPUs (Intel Xeon).", "Together these used 56 vCPU-hours."]}}